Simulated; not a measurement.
{"formula": "CaLa3Co", "space_group": "C2/m", "property": "plasma frequency and Fermi velocity", "method": {"name": "r²SCAN", "program": "The DFT code and BoltzTraP2 26.3.1", "known_error": "In our tests on 28 metals, its plasma frequencies missed the measured ones by 13% in the median and were mostly too high, most of all in the magnets Fe and FeSn, at 1.7 and 2.6 times the measured."}, "notes": ["BoltzTraP2 interpolated the bands from 3885 irreducible k-points. The sums over the Fermi surface are at 300 K, without spin–orbit coupling. The plasma frequency is Drude's, unscreened. All electrons are taken to have one mean free path λ, which isn't calculated. Correlations that make electrons heavier are left out.", "These are the figures of the magnetic order that is given, and can change much with that order.", "The remaining notes are on the crystal's structure and ground state.", "r²SCAN puts the magnetic metals Cr, Fe and Co too low in energy beside many of their compounds, so one that has been made can seem unstable, most of all where that element is among its competing phases."], "caution": "The crystal's structure or ground state is in some doubt; see the notes after the results.", "structure": {"cell": {"a": 12.487, "b": 5.968, "c": 10.622, "beta": 116.22}, "sites": [["Ca", "4i", 0.121, 0, 0.4325], ["La", "4i", 0.151, 0, 0.9551], ["La", "4i", 0.3823, 0, 0.3299], ["La", "4i", 0.3941, 0, 0.8192], ["Co", "4i", 0.3884, 0, 0.0908]], "relaxed_in": "r²SCAN", "starting_structure": "a calculated one from the Alexandria database"}, "values": {"plasma_frequency_eV": 1.75, "rms_fermi_velocity_1e5_m_per_s": 2.01, "resistivity_times_mean_free_path_1e-16_ohm_m2": 35.0, "lowest_plasma_frequency_eV": 1.64, "highest_plasma_frequency_eV": 1.81, "resistivity_times_mean_free_path_along_best_axis_1e-16_ohm_m2": 32.4, "resistivity_times_mean_free_path_along_worst_axis_1e-16_ohm_m2": 39.9, "spin_polarisation_of_current_percent": -29}, "ground_state": {"method": "r²SCAN", "program": "dft", "energy_above_hull_meV_per_atom": 83, "magnetic_order": "ferromagnetic"}, "notes_on_the_results": {"notes": ["The plasma frequency is 1.81 eV along b, 1.80 at 8° from c and 1.64 at 8° from the normal to the bc plane, with a root mean square of 1.75.", "The resistivity times λ is 32.4 × 10⁻¹⁶ Ω m² along b, 33.6 at 4° from c and 39.9 at 4° from the normal to the bc plane, with a harmonic mean of 35.0.", "The mean plasma frequency is 1.05 eV for the majority spin and 1.41 eV for the minority spin, which add in squares. In these sums the two spins have 0.35 and 0.68 states per eV and atom, with root-mean-square velocities of 2.06 and 1.99 × 10⁵ m/s. With one relaxation time, the current's spin polarisation is 29%, in favour of the minority spin.", "The remaining notes are on the crystal's structure and ground state.", "DFT often gives a metal weak moments that the real one lacks, so this one's may not be real."]}, "run_times": {"this_property": ["r²SCAN single point with band energies, 15 runs (10 atoms, 288 k-points, spin-polarised): from 98 s (bands at 184 k-points) to 4.2 min (bands at 648 k-points) on 16 vCPUs, summing to 39 min.", "BoltzTraP2, band interpolation and Boltzmann transport, 4 runs (10 atoms): from 3 s (17 bands, 69 irreducible k-points) to 10 s (19 bands, 1,363 irreducible k-points) on 4 vCPUs (Intel Xeon), summing to 22 s.", "BoltzTraP2, band interpolation and Boltzmann transport (10 atoms, 19 bands, 3,885 irreducible k-points): 42 s on 32 vCPUs (Intel Xeon).", "Together these used 11 vCPU-hours."]}}